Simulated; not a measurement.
{"formula": "CaIrN", "space_group": "P4_2/mmc", "property": "Bader charges", "method": {"name": "r²SCAN, with Bader's analysis of the density", "program": "our DFT code", "known_error": "In our tests on over 100 crystals, our DFT code's and VASP's mean charges of an element differed by 0.01 e in the median, and by about 0.3 e at most, in perchlorates, where our DFT code's match a calculation with all the electrons."}, "notes": ["A Bader charge is not an oxidation state: in a salt it's usually smaller, and in an alloy it also counts how the atoms share the space.", "Our own script averages the atoms' charges, and gives any maximum of the density on a bond between two like atoms of a non-metal or metalloid to those atoms.", "Electrons between the atoms, as in an electride, count as an atom's unless the density has a maximum there.", "The values leave out spin–orbit coupling."], "structure": {"cell": {"a": 3.714, "c": 7.203}, "sites": [["Ca", "2e", 0, 0, 0.25], ["Ir", "2b", 0.5, 0.5, 0], ["N", "2c", 0, 0.5, 0]], "relaxed_in": "r²SCAN", "starting_structure": "a calculated one from the Alexandria database"}, "values": {"mean_charges_e": {"Ca": 1.48, "Ir": -0.14, "N": -1.34}, "mean_basin_volumes_Å3": {"Ca": 12.5, "Ir": 24.9, "N": 12.3}}, "ground_state": {"method": "r²SCAN", "program": "our DFT code", "energy_above_hull_meV_per_atom": 0, "magnetic_order": "none"}, "run_times": {"this_property": ["Our DFT code, r²SCAN single point with Bader charges (6 atoms, 968 k-points): 19 s on 4 vCPUs (AMD EPYC)."]}}